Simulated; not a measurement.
{"formula": "MnVSe4", "space_group": "C2/m", "property": "Bader charges", "method": {"name": "r²SCAN+rVV10, with Bader's analysis of the density", "program": "our DFT code", "known_error": "In our tests on over 100 crystals, our DFT code's and VASP's mean charges of an element differed by 0.01 e in the median, and by about 0.3 e at most, in perchlorates, where our DFT code's match a calculation with all the electrons."}, "notes": ["A Bader charge is not an oxidation state: in a salt it's usually smaller, and in an alloy it also counts how the atoms share the space.", "Our own script averages the atoms' charges, and gives any maximum of the density on a bond between two like atoms of a non-metal or metalloid to those atoms.", "Electrons between the atoms, as in an electride, count as an atom's unless the density has a maximum there.", "The remaining notes are on the crystal's structure and ground state.", "Without a U, r²SCAN+rVV10 can turn an insulating sulfide or selenide with moments into a metal, as r²SCAN did GaV₄S₈ in our tests, though most such metals had no gap in HSE06 either.", "r²SCAN+rVV10 can give a metal moments that are too large, or that the real one lacks, and can choose the wrong order."], "structure": {"cell": {"a": 13.204, "b": 3.461, "c": 6.166, "beta": 118.14}, "sites": [["Mn", "2a", 0, 0, 0], ["V", "2d", 0, 0.5, 0.5], ["Se", "4i", 0.1247, 0, 0.455], ["Se", "4i", 0.376, 0, 0.04]], "relaxed_in": "r²SCAN+rVV10", "starting_structure": "a calculated one from the Alexandria database"}, "values": {"mean_charges_e": {"Mn": 1.12, "V": 1.41, "Se": -0.63}, "mean_basin_volumes_Å3": {"Mn": 10.2, "V": 9.9, "Se": 26.1}}, "ground_state": {"method": "r²SCAN+rVV10", "program": "our DFT code", "energy_above_hull_meV_per_atom": 6, "magnetic_order": "ferromagnetic"}, "run_times": {"this_property": ["Our DFT code, r²SCAN+rVV10 single point with Bader charges (6 atoms, 768 k-points, spin-polarised): 49 s on 16 vCPUs (AMD EPYC)."]}}